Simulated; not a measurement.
{"formula": "Rb4Pt2AsP", "space_group": "Amm2", "property": "electric field gradients and quadrupole couplings", "method": {"name": "r²SCAN+rVV10", "program": "dft", "known_error": "In our tests on 74 crystals, none a known magnet or with a U, 83 quadrupole couplings lay typically 10% from the measured ones, but small ones can be far off, and in four salts with nearly degenerate d orbitals Fe's Mössbauer splittings were mostly 1.6 to 3 times too large."}, "notes": ["The gradients are for atoms at rest. Vzz is the tensor's principal value of largest size. A coupling is the size of eQVzz/h, for the isotope's tabulated quadrupole moment Q (Stone, IAEA, INDC(NDS)-0833, 2021). A site's number counts its element's sites in the structure's order.", "Spin–orbit coupling is left out, which can move the gradients at and beside Pt. In our tests it moved some heavy elements' by next to nothing, and Bi's in Bi₂Se₃ by over half.", "The gradients are those of the magnetic state, whose order, uneven filling of the orbitals or slight distortion can give a site a gradient or an asymmetry that the structure's symmetry forbids. Where it makes a site's atoms differ, the largest is given. An NQR line leaves out the hyperfine field of that order, which would split it.", "The remaining notes are on the crystal's structure and ground state.", "r²SCAN+rVV10 can give a metal moments that are too large, or that the real one lacks, and can choose the wrong order."], "caution": "Some of these results are doubtful; see the notes after them.", "structure": {"cell": {"a": 5.763, "b": 10.205, "c": 7.8}, "sites": [["Rb", "4d", 0, 0.1709, 0], ["Rb", "4e", 0.5, 0.1731, 0.2991], ["Pt", "4c", 0.2479, 0, 0.6571], ["As", "2a", 0, 0, 0.4009], ["P", "2b", 0.5, 0, 0.8846]], "relaxed_in": "r²SCAN+rVV10", "starting_structure": "a calculated one from the Open Quantum Materials Database"}, "values": {"sites": {"Rb1": {"Vzz_1e21_V_per_m2": -4.9, "asymmetry": 0.58, "isotope": "87Rb", "quadrupole_coupling_size_MHz": 15.8, "highest_NQR_line_MHz": 8.35}, "Rb2": {"Vzz_1e21_V_per_m2": -4.77, "asymmetry": 0.26, "isotope": "87Rb", "quadrupole_coupling_size_MHz": 15.4, "highest_NQR_line_MHz": 7.78}, "Pt": {"Vzz_1e21_V_per_m2": null}, "As": {"Vzz_1e21_V_per_m2": 2.31, "asymmetry": 0.06, "Vzz_axis": "along b", "isotope": "75As", "quadrupole_coupling_size_MHz": 17.4, "highest_NQR_line_MHz": 8.69}, "P": {"Vzz_1e21_V_per_m2": 4.8, "asymmetry": 0.3}}}, "ground_state": {"method": "r²SCAN+rVV10", "program": "dft", "energy_above_hull_meV_per_atom": 15, "magnetic_order": "antiferromagnetic", "kind_of_order_is_decided_in_this_method": false}, "notes_on_the_results": {"notes": ["In 10²¹ V/m², Vzz comes out as −36.0 (asymmetry 0.21) at Pt. That isn't given as a value, since it's what is left of large parts that cancel, on which our codes have disagreed.", "By Löwdin's projections, As's p orbital along the axis of Vzz holds 1.49 electrons, and the two across it 1.44 each on average. These counts move charge from anions to cations, so they compare only between sites with like neighbours, and to about 0.03 electron. In our tests an imbalance of under 0.2 electron followed the gradient poorly.", "At Rb1, Rb2 and P, a coarser mesh of k-points may change the gradient by up to a quarter, or by 0.04 × 10²¹ V/m² where it is small.", "The remaining notes are on the crystal's structure and ground state.", "The magnetic order is undecided, since the lowest states are too close to rank with confidence.", "Spin–orbit coupling takes the ground state's density of states at the Fermi level from 0.19 to 0.25 per eV per atom."]}, "run_times": {"this_property": ["r²SCAN+rVV10 single point with electric field gradients, 2 runs (16 atoms, spin-polarised): 62 s (432 k-points) and 69 s (200 k-points) on 16 vCPUs.", "r²SCAN+rVV10 single point (16 atoms, 210 k-points, spin-polarised): 73 s on 16 vCPUs (Intel Xeon).", "Together these used 54 vCPU-minutes."]}}